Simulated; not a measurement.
{"formula": "Ca4Al6O13", "space_group": "I-43m", "property": "point defect", "of": {"defect": "Al on Ca's site"}, "method": {"name": "HSE06 supercell at one k-point, with the atoms held where r²SCAN left them after a search in PBEsol, and corrected for its size", "program": "VASP 6.6.1, with our DFT code for the band gap and the permittivities, and pydefect 0.10.1 for the correction", "known_error": "This sort of defect wasn't checked systematically, but donors' levels deeper than 0.1 eV were 0.3 eV from measured ones on average, and anion vacancies' 0.5 eV."}, "notes": ["Charges from +1 to −1 were calculated, in a supercell of 92 atoms whose images lie 12.4 Å apart. There, at one mean-value k-point, away from Γ, VASP relaxed nine defect structures with PBEsol, and then, with r²SCAN, the best at each charge that the defect held. A relaxation stops, often at its first step in the second functional, once it is predicted to gain under 4 meV more in the first or 8 meV in the second, and that gain is counted. One that runs out of steps may have up to 50 meV left. The size correction (after Kumagai and Oba) uses a static permittivity of 6.4.", "The remaining notes are on the crystal's structure and ground state.", "The gap in r²SCAN is typically 20 to 30% too narrow, by our tests."], "caution": "Some of these results are doubtful; see the notes after them.", "values": {"host_band_gap_eV": 5.56, "stable_charges": null, "transition_levels": [{"charges": "+1/-1", "above_valence_band_eV": null, "below_conduction_band_eV": null}]}, "structure": {"cell": {"a": 8.795}, "sites": [["Ca", "8c", 0.1538, 0.1538, 0.1538], ["Al", "12d", 0.25, 0.5, 0], ["O", "2a", 0, 0, 0], ["O", "24g", 0.1397, 0.1397, 0.4101]], "relaxed_in": "r²SCAN", "starting_structure": "a calculated one from the Materials Project"}, "ground_state": {"method": "r²SCAN", "program": "our DFT code", "energy_above_hull_meV_per_atom": 38, "magnetic_order": "none"}, "notes_on_the_results": {"notes": ["VASP then ran HSE06 on two of the defect's structures and on the perfect cell, with the atoms held. Those are the states that were stable in r²SCAN or might become so, and the hybrid hasn't tested any other charge. The valence-band top is the perfect cell's highest level, moved by r²SCAN's step from its k-point to the true top, and the gap of 5.6 eV is HSE06's by our DFT code.", "As the Fermi level rises through the gap, the defect's charge seems to go from +1 to −1. (+1/−1) isn't settled: at a charge of 0, the search for a trapped electron found only one that has at most a quarter of its orbital on any one atom, and whose depth this method can't give. Such a carrier can still be a small polaron that one atom shares with its neighbours. By r²SCAN or r²SCAN+rVV10, with the self-interaction taken out, most that we examined had over two thirds of their orbital on seven atoms. Whatever that state's energy, the charges +1 and −1 cross 5.23 eV above the valence-band top and 0.33 eV below the conduction-band bottom, so the donor level is at least that deep. The charge of −1 may not be stable at all, since the state at a charge of 0 may lie lower.", "Counting from the valence-band top, the study from r²SCAN's energies, in the same gap, has (+1/−1) unsettled at 5.21 eV. Not all of that study's levels are settled.", "At a charge of +1, it has 4 O at 1.80 to 1.87 Å, where Ca had 4 O at 2.26 to 2.34 Å, and lies 0.3 Å off the site, and one O atom has moved 0.8 Å towards the defect's site. At a charge of −1, it has 3 O at 1.94 Å, where Ca had 4 O at 2.26 to 2.34 Å (of which 1 O is now 3.94 Å away), and lies 0.3 Å off the site, and one O atom has moved 1.3 Å away from the defect's site.", "Places off the site weren't searched at a charge of +1, and so small an ion may lie lower at one. Only the nearest neighbours are listed, so longer bonds may be left out.", "HSE06 often makes so wide a gap too narrow, by a few tenths of an eV or, in the widest, by over 2 eV, so levels may lie further from one edge or both than is given, and one just inside the true gap may be missed.", "The remaining notes are on the crystal's structure and ground state.", "Learned potentials relaxed some other structures of this formula and put them higher, and DFT didn't calculate them, so one may still be lower."]}, "run_times": {"this_property": ["Our DFT code, r²SCAN single point (23 atoms, 3×3×3 k-mesh): 8 s on 4 vCPUs (AMD EPYC).", "Our DFT code, HSE06 single point with band energies (23 atoms, 3×3×3 k-mesh, bands at 1 k-point): 30 s on 16 vCPUs (AMD EPYC).", "Our DFT code, r²SCAN single point with band energies (23 atoms, 4×4×4 k-mesh, bands at 4 k-points): 10 s on 4 vCPUs (AMD EPYC).", "Our DFT code, r²SCAN DFPT Γ-point phonons, permittivity and Born charges with their ground state (23 atoms, 3×3×3 k-mesh, further k-points of its own for the field's response): 35 s on 16 vCPUs (AMD EPYC).", "pydefect, finite-size charge corrections, 15 runs: 2 to 3 s each on 4 vCPUs (AMD EPYC), summing to 34 s.", "Its runs, timed or not, include those on the perfect crystal, and the semilocal search for the defect's structures."]}}